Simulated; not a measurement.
{"reaction": "[TiCl₃(H₂O)₃]⁺ + e⁻ ⇌ [TiCl₃(H₂O)₃]", "what": "Reduction of Ti(IV) with 3 × chloride, at a net charge of +1, to Ti(III), with no proton", "ligand": {"name": "chloride", "as_a_neutral_molecule": "HCl", "SMILES_without_its_movable_protons,_and_with_its_donors_numbered": "[Cl-:1]"}, "about": "An equilibrium in water at 25 °C and infinite dilution, of the sort that decides what wet etches, cleans and polishes dissolve and keep in solution. A complex here has one central atom, and is given in its lowest form found, with whatever number of bound waters that has. Ions and ligands are crossed to fill series, so many of these species would really precipitate, polymerise or react further, or form too slowly to be seen, and none of that is considered.", "series": ["Reduction of M(IV) with 3 × chloride, at a net charge of +1, to M(III), with no proton", "Reduction of Ti(IV) with 3 × L, at a net charge of +1, to Ti(III), with no proton", "Reduction of Ti(IV) with n × chloride, at a net charge of +1, to Ti(III), with no proton", "Reduction of Ti(IV) with 3 × chloride, at a net charge of q, to Ti(III), with no proton"], "method": {"solvent": "There are two models of the water, both inside a continuum. The fuller one gives each solute 12 explicit outer waters, beyond any that are bound to its centre. The other has no outer waters. The continuum has no hydrogen bonds, and hydrates small or highly charged ions too weakly, so without outer waters a reaction that neutralises charge is often too favourable by many powers of ten.", "structures": "The learned potential OrbMol-v2, with a cheap continuum and corrections from DFT, searched the number of bound waters, the donors, the protons' places, the shape and the conformation. The lowest forms were then relaxed in B3LYP-D4 by PySCF, in C-PCM water with SMD's radii, with def2-SVP on H to F, def2-TZVP on heavier atoms (less the main groups' f functions), and diffuse functions on N, chalcogens and halogens. They were ranked by their free energy in ωB97M-V, the main method, less 8 kJ/mol for each bound water, which is our estimate of its gain from outer waters. The lowest was given outer waters, as were any close second and any likely form with one or two more bound waters, which may last only among outer ones. The lowest of those was then taken, by that method and the potential's vibrations, or by DFT's own where those were in doubt. It's used in every method. The model with no outer waters uses the form from which that cluster was begun, which needn't be its own lowest. Except under its clusters, a species is described below as it is with no outer waters.", "outer_waters": "The learned potential searched about 250 arrangements of the outer waters on that form, and B3LYP-D4 relaxed the whole of the likeliest cluster in which the solute keeps its protons and ligands. Its vibrations are from one-sided differences of DFT's forces, less the potential's estimate of their anharmonic error. A solute X has the chemical potential of X(H₂O)₁₂, less that of (H₂O)₁₂ at a twelfth of the liquid's concentration. One minimum so stands for the liquid's many arrangements. Bound waters may come off as it relaxes, which leaves more than 12 outer ones, and those further ones are subtracted at water's own chemical potential. The solute's conformation isn't searched again among the waters, so it may keep an inner hydrogen bond that they would really open. A free ligand, or an ion with only water's ligands, usually has the mean of two or three independent searches. Any CCSD(T) value with outer waters is ωB97M-V's, plus what CCSD(T) changes in the reaction without them, in which each proton is for this counted as H₃O⁺ less H₂O. There is none if a species has another form among the waters.", "free_energies": "All methods share the terms for nuclear motion: a rigid rotor with B3LYP-D4's unscaled harmonic vibrations, from differences of its forces, with Grimme's free-rotor entropy for modes under about 100 cm⁻¹. Small imaginary wavenumbers, which waters' nearly free turns often give, count as real. The terms include the spin's multiplicity and the symmetry number, which for a complex and its clusters is that of its donors on the nearest ideal polyhedron, halved if it's chiral and its ligand isn't. A linear complex has the whole molecule's, if that is larger. Other forms, conformers and orbital degeneracy aren't counted. Solutes are at 1 mol/L, and water is the pure liquid.", "stand_ins": "So it searched again, with a closed-shell element standing in for the centre, for the outer waters of [TiCl₃(H₂O)₃]⁺, and for the outer waters of [TiCl₃(H₂O)₃]. DFT relaxed both results with the real element, and the second was taken if it was clearly lower or a new form.", "energies": "Final energies are single points by PySCF, in the def2-TZVPD basis with density fitting, in SMD's continuum of water at 25 °C, with SMD18's radii for Br and I and at least 2 Å for each metal. Elements past Kr have def2's scalar-relativistic core potentials, and there is no other relativity, no spin–orbit coupling and no counterpoise correction. The second continuum is C-PCM, with 1.2 times the van der Waals radii (1.32 Å for H, and at least 2.4 Å for metals) and no surface tensions. The values in a vacuum are on the same structures. There most ions with two or more negative charges don't bind their last electrons, which only the basis holds in. Open shells are unrestricted. Several fillings of the centre's open shell were tried where its levels lie close.", "water": "With outer waters, a water molecule's chemical potential is the step from (H₂O)₁₂ to (H₂O)₁₃, by the means of about 16 searches of each. Without them, it's that of one molecule in the continuum, at 55.34 mol/L.", "protons": "With outer waters, the proton's chemical potential is calculated, as the step from (H₂O)₁₂ to H⁺(H₂O)₁₂. Without them it isn't calculated: its hydration free energy is −1112.5 kJ/mol, which Tissandier and colleagues derived from measurements (as given by Kelly, Cramer and Truhlar, J. Phys. Chem. B 111, 408).", "electrons": "The electron is at the standard hydrogen electrode, with H₂ gas at 1 bar calculated in the same method.", "properties": "Charges, spins and Wiberg's bond orders are of ωB97M-V's orbitals in SMD, in intrinsic atomic orbitals that are built on the free atoms' Hartree–Fock orbitals. The frontier levels are that calculation's too, where the lowest empty one is often a diffuse state, and the dipole is about the centre of mass.", "tests": "Of 464 species that were searched again with twice the starts, 13 came out over 14 kJ/mol lower with outer waters, which is 2.5 powers of ten in a constant, and 13 as much higher. The largest fall was 25 kJ/mol. Of 925 searches of outer waters on ions that had several, 1 ended over 25 kJ/mol above their middle one, or the lower of two. Such a stray is left out, but wouldn't be noticed in a complex with a ligand, which nearly always has only one. In 189 reactions with no outer waters, ωB97M-V/def2-QZVPPD was 2.9 kJ/mol from the main method on average (4.2% of their free energies' mean size). In 189 reactions with no outer waters, ωB97M-V by Psi4 was 0.9 kJ/mol from the main method on average (1.3% of their free energies' mean size).", "runs": "The runs below include those on rival forms, whose warnings needn't apply to the forms that are used."}, "results": [{"model": "with 12 outer waters", "equation": "[TiCl₃(H₂O)₃]⁺ + e⁻ ⇌ [TiCl₃(H₂O)₃]", "known_error": "Against 76 potentials that were measured, or follow from measured constants, ωB97M-V's values with 12 outer waters were 0.20 V off on average (34% of their mean size), with a mean error of +0.12. The other methods' average misses were: PBE0-D3(BJ) 0.19, r²SCAN-D4 0.31, CCSD(T) 0.08 (on 12). Between like-charged cases that differ only in the ion or the ligand, the 104 changes were off by 35% of their measured mean size, and 96% of the 83 of 0.2 V or more had the right sign. Within one oxidation state, the 46 changes were off by 14% of their measured mean size, and 100% of the 35 of 0.2 V or more had the right sign. The check of ωB97M-V, whose marks were 0.3 V, 50% and 85%, was passed. For the 4 with this case's charges, the mean error was +0.19. For the 6 with this ligand, the mean error was +0.02, with a standard deviation of 0.19. Too few have this ion to give an error for those.", "scatter": "Independent searches of one solute's outer waters scatter by about 6 kJ/mol, which here is a standard deviation of about 0.08 in the value.", "standard potential against the hydrogen electrode, in V": {"ωB97M-V": 0.76, "PBE0-D3(BJ)": 0.57, "r²SCAN-D4": -0.02}, "agreement": "The 3 methods differ in sign, and span 0.78, or 103% of ωB97M-V's value. They share the structures and the model of the water, whose errors aren't in that spread."}, {"model": "with no outer waters", "equation": "[TiCl₃(H₂O)₃]⁺ + e⁻ ⇌ [TiCl₃(H₂O)₃]", "known_error": "Against 76 potentials that were measured, or follow from measured constants, ωB97M-V's values with no outer waters were 0.47 V off on average (83% of their mean size), with a mean error of +0.43. The other methods' average misses were: PBE0-D3(BJ) 0.36, r²SCAN-D4 0.27, LC-ωPBE-D3(BJ) 0.44, CCSD(T) 0.29 (on 12). Between like-charged cases that differ only in the ion or the ligand, the 104 changes were off by 29% of their measured mean size, and 99% of the 83 of 0.2 V or more had the right sign. Within one oxidation state, the 46 changes were off by 18% of their measured mean size, and 100% of the 35 of 0.2 V or more had the right sign. The check of ωB97M-V, whose marks were 0.3 V, 50% and 85%, was missed. For the 4 with this case's charges, the mean error was +0.48. For the 6 with this ligand, the mean error was +0.51, with a standard deviation of 0.38. Too few have this ion to give an error for those.", "standard potential against the hydrogen electrode, in V": {"ωB97M-V": 1.21, "PBE0-D3(BJ)": 0.8, "r²SCAN-D4": 0.31, "LC-ωPBE-D3(BJ)": 1.2}, "agreement": "The 4 methods agree in sign, and span 0.90, or 74% of ωB97M-V's value. They share the structures and the model of the water, whose errors aren't in that spread.", "in_another_continuum": {"ωB97M-V in C-PCM": 1.51}}], "free_energy's_parts_kJ_per_mol, with H₂ as the reductant": {"ωB97M-V energy in a vacuum": 783.0, "ωB97M-V SMD solvation": 241.9, "the protons' cited hydration": -1112.5, "B3LYP-D4 nuclear motion, with spin and symmetry": -29.6, "total with no outer waters": -117.2, "ωB97M-V change to the model with outer waters": 44.1, "total with 12 outer waters": -73.1}, "species": [{"species": "[TiCl₃(H₂O)₃]⁺", "spin": "singlet", "coordination_number": 6, "shape": "octahedral", "opposite_each_other": ["Cl and H₂O", "Cl and H₂O", "Cl and H₂O"], "bonds_to_the_centre": [{"donor": "Cl", "B3LYP-D4_lengths_Å": [2.238, 2.238, 2.238], "ωB97M-V_bond_orders": [1.04, 1.04, 1.04]}, {"donor": "H₂O", "B3LYP-D4_lengths_Å": [2.106, 2.107, 2.108], "ωB97M-V_bond_orders": [0.37, 0.36, 0.36]}], "ωB97M-V_charges_e": {"Ti": 1.2, "Cl, on average": -0.3, "H₂O, on average": 0.24}, "most_positive_proton": {"on": "O", "ωB97M-V_charge_e": 0.454, "B3LYP-D4_bond_length_Å": 0.974}, "ωB97M-V_levels_eV": {"highest filled": -11.079, "lowest empty": -1.741}, "ωB97M-V_dipole_D": 18.2, "ωB97M-V_SMD_solvation_energy_kJ_per_mol": -384.5, "B3LYP-D4_zero_point_energy_kJ_per_mol": 204.9, "symmetry_number": 3, "searched": {"relaxations by the learned potential": 352, "constitutions ranked by DFT": 13, "forms that DFT began to relax": 7}, "B3LYP-D4_harmonic_wavenumbers_cm⁻¹": "98 106 109 165 172 174 179 183 198 209 219 229 254 260 275 331 332 385 402 402 425 631 635 653 1571 1573 1574 3711 3712 3716 3793 3793 3794", "B3LYP-D4_atoms_Å": "Ti 0.000 0.000 0.000; Cl -1.082 0.272 1.940; Cl 0.788 2.083 -0.219; Cl -1.753 0.175 -1.381; O 1.610 -0.670 1.181; O 1.364 -0.499 -1.528; O -0.352 -2.075 -0.092; H 1.557 -1.432 -1.727; H 0.319 -2.709 0.220; H 2.357 -1.149 0.781; H 1.515 -0.984 2.097; H 2.167 0.014 -1.724; H -0.863 -2.510 -0.795", "its_clusters_with_outer_waters": [{"hydrogen_bonds_given_to_the_outer_waters": 6, "hydrogen_bonds_taken_from_them": 1, "ωB97M-V_charge_on_them_e": 0.62, "B3LYP-D4_bonds_to_the_centre_Å": {"Cl": [2.284, 2.287, 2.291], "H₂O": [2.007, 2.031, 2.091]}, "ωB97M-V_chemical_potential_less_that_with_no_outer_waters_kJ_per_mol": -47.5}], "the_first_cluster's_B3LYP-D4_atoms_Å": "Ti 0.000 0.000 0.000; Cl -0.681 0.084 2.182; Cl 0.654 2.195 -0.054; Cl -2.029 0.342 -0.992; O 1.856 -0.638 0.724; O 0.970 -0.217 -1.771; O -0.396 -1.964 -0.116; H 1.132 -1.140 -2.153; H 0.108 -2.645 0.444; H 2.279 -1.425 0.261; H 2.059 -0.732 1.704; H 1.782 0.343 -1.990; H -0.747 -2.471 -0.917; O 2.881 -2.774 -0.436; H 3.839 -2.824 -0.574; H 2.459 -2.811 -1.331; O 1.418 -2.609 -2.708; H 0.541 -3.055 -2.647; H 1.720 -2.662 -3.648; O 3.159 1.942 3.027; H 2.370 2.506 2.992; H 3.460 1.872 2.095; O 2.254 -2.727 -5.307; H 3.075 -3.231 -5.423; H 2.454 -1.850 -5.672; O 0.888 -3.802 1.190; H 1.764 -3.632 0.785; H 0.955 -3.544 2.147; O 2.598 -0.711 3.251; H 2.757 0.268 3.312; H 3.481 -1.110 3.285; O 0.939 -2.911 3.752; H 1.462 -2.082 3.704; H 1.399 -3.463 4.403; O 3.941 1.244 0.361; H 4.778 0.766 0.475; H 3.245 0.560 0.463; O -0.690 -5.584 -0.251; H -0.094 -5.060 0.332; H -0.163 -6.346 -0.536; O -1.045 -3.558 -2.052; H -1.927 -3.520 -2.497; H -1.009 -4.387 -1.514; O 3.103 1.219 -2.304; H 3.729 0.720 -2.852; H 3.542 1.309 -1.426; O -3.457 -3.318 -3.317; H -4.205 -3.280 -2.700; H -3.670 -4.056 -3.910"}, {"species": "[TiCl₃(H₂O)₃]", "spin": "doublet", "spins_tried": ["doublet"], "ωB97M-V_⟨S²⟩": 0.752, "coordination_number": 6, "shape": "octahedral", "opposite_each_other": ["Cl and Cl", "Cl and H₂O", "H₂O and H₂O"], "bonds_to_the_centre": [{"donor": "Cl", "B3LYP-D4_lengths_Å": [2.321, 2.413, 2.413], "ωB97M-V_bond_orders": [0.81, 0.58, 0.58]}, {"donor": "H₂O", "B3LYP-D4_lengths_Å": [2.109, 2.111, 2.188], "ωB97M-V_bond_orders": [0.36, 0.36, 0.29]}], "ωB97M-V_charges_e": {"Ti": 1.17, "Cl, on average": -0.57, "H₂O, on average": 0.18}, "ωB97M-V_spin_on_the_centre": 0.97, "most_positive_proton": {"on": "O", "ωB97M-V_charge_e": 0.44, "B3LYP-D4_bond_length_Å": 0.972}, "ωB97M-V_levels_eV": {"highest filled": -8.582, "lowest empty": 0.105}, "ωB97M-V_dipole_D": 10.8, "ωB97M-V_SMD_solvation_energy_kJ_per_mol": -142.6, "B3LYP-D4_zero_point_energy_kJ_per_mol": 199.6, "symmetry_number": 2, "searched": {"relaxations by the learned potential": 176, "constitutions ranked by DFT": 8, "forms that DFT began to relax": 9}, "B3LYP-D4_harmonic_wavenumbers_cm⁻¹": "33i 75 96 114 117 137 138 148 158 164 191 204 212 228 239 294 307 332 359 388 401 541 566 594 1560 1566 1573 3731 3735 3736 3811 3814 3815", "B3LYP-D4_atoms_Å": "Ti 0.000 0.000 0.000; Cl 2.032 1.066 -0.749; Cl -1.032 1.883 0.880; Cl -1.739 -1.593 0.509; O 0.964 -0.508 1.805; O -0.828 0.268 -1.924; O 0.979 -1.772 -0.831; H 0.703 -1.281 2.334; H 1.919 -0.382 1.930; H -0.295 0.562 -2.680; H -1.530 -0.307 -2.271; H 0.418 -2.505 -1.135; H 1.654 -1.633 -1.517", "its_clusters_with_outer_waters": [{"hydrogen_bonds_given_to_the_outer_waters": 5, "hydrogen_bonds_taken_from_them": 5, "ωB97M-V_charge_on_them_e": 0.27, "B3LYP-D4_bonds_to_the_centre_Å": {"Cl": [2.339, 2.453, 2.491], "H₂O": [2.061, 2.093, 2.163]}, "ωB97M-V_chemical_potential_less_that_with_no_outer_waters_kJ_per_mol": -10.5}], "the_first_cluster's_B3LYP-D4_atoms_Å": "Ti 0.000 0.000 0.000; Cl 1.946 0.679 -1.330; Cl -0.700 2.176 0.498; Cl -1.833 -1.073 1.302; O 1.237 -0.133 1.684; O -1.136 -0.180 -1.710; O 0.617 -2.029 -0.428; H 0.999 -0.762 2.409; H 2.227 -0.180 1.568; H -0.736 -0.195 -2.626; H -1.962 -0.745 -1.787; H -0.055 -2.700 -0.225; H 1.485 -2.370 -0.019; O 2.836 -2.907 0.585; H 3.351 -3.448 -0.064; H 2.618 -3.468 1.371; O 0.337 -2.018 3.431; H 0.168 -1.785 4.358; H -0.534 -1.974 2.987; O -2.355 -2.298 -4.750; H -1.764 -3.094 -4.703; H -2.925 -2.431 -5.523; O 3.852 -0.466 1.209; H 3.634 -1.401 0.967; H 3.893 -0.001 0.357; O -0.235 -0.523 -4.202; H -1.022 -0.999 -4.544; H 0.369 -1.256 -3.933; O 1.203 -2.640 -3.140; H 0.955 -2.442 -2.211; H 2.158 -2.419 -3.184; O 2.020 -4.146 2.860; H 1.357 -3.463 3.114; H 1.510 -4.961 2.735; O -0.523 -4.295 -4.469; H -0.790 -5.018 -3.881; H 0.161 -3.790 -3.968; O 3.763 -1.621 -2.756; H 3.332 -0.881 -2.280; H 4.313 -1.208 -3.439; O -3.230 -1.733 -2.183; H -3.071 -2.536 -1.637; H -3.006 -1.991 -3.107; O 4.312 -3.991 -1.423; H 3.875 -4.693 -1.927; H 4.184 -3.175 -1.958; O -2.666 -3.740 -0.324; H -2.372 -3.046 0.300; H -1.865 -4.253 -0.514"}], "run_times": ["a search by a learned potential (OrbMol-v2, with a cheap continuum), with single points by B3LYP-D4 in C-PCM water in PySCF, 2 runs (3 to 19 atoms): 18 to 213 s each on 8 vCPUs (AMD EPYC).", "relaxation of the likeliest forms by B3LYP-D4 in C-PCM water, in PySCF, 2 runs (16 atoms): 480 to 1,044 s each on 8 vCPUs (AMD EPYC).", "a search by a learned potential (OrbMol-v2, with a cheap continuum), with single points and forces by B3LYP-D4 in C-PCM water in PySCF, 2 runs (16 atoms): 217 to 311 s each on 8 vCPUs (AMD EPYC).", "relaxation of the likeliest forms by B3LYP-D4 in C-PCM water, in PySCF (3 atoms): 17 s on 4 vCPUs (AMD EPYC).", "vibrations by B3LYP-D4 in C-PCM water, in PySCF, 2 runs (2 to 3 atoms): 5 to 7 s each on 4 vCPUs (AMD EPYC).", "def2-TZVPD single points in PySCF, in four functionals in SMD water, and in ωB97M-V also in C-PCM and a vacuum, 7 runs (2 to 13 atoms): 5 to 433 s each on 4 vCPUs (AMD EPYC, Intel Xeon).", "vibrations by B3LYP-D4 in C-PCM water, in PySCF, 2 runs (13 atoms): 157 to 216 s each on 16 vCPUs (AMD EPYC, Intel Xeon).", "a search for forms with more bound waters by a learned potential (OrbMol-v2, with a cheap continuum), with single points by B3LYP-D4 in C-PCM water in PySCF (16 atoms): 38 s on 8 vCPUs (AMD EPYC).", "a search of outer waters by a learned potential (OrbMol-v2, with a cheap continuum), 2 runs (49 atoms): 898 to 916 s each on 32 vCPUs (AMD EPYC).", "relaxation with outer waters by B3LYP-D4 in C-PCM water, in PySCF, 4 runs (49 atoms): 904 to 1,755 s each on 16 vCPUs (AMD EPYC, Intel Xeon).", "a search of outer waters by a learned potential (OrbMol-v2, with a cheap continuum), with a closed-shell stand-in for the centre, 2 runs (49 atoms): 1,041 to 1,216 s each on 32 vCPUs (AMD EPYC).", "vibrations with outer waters by B3LYP-D4 in C-PCM water, in PySCF, 5 runs (49 atoms): 1,438 to 2,223 s each on 32 vCPUs (AMD EPYC, Intel Xeon).", "def2-TZVPD single points in PySCF, in three functionals in SMD water, 2 runs (49 atoms): 1,278 to 1,691 s each on 16 vCPUs (AMD EPYC, Intel Xeon).", "relaxation by B3LYP-D4 in C-PCM water, in PySCF (2 atoms): 17 s on 4 vCPUs (AMD EPYC)."]}